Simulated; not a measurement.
{"formula": "Cu2ZnGeS4", "space_group": "I-4", "property": "each d shell's own U and V, and the gap and moments with them", "method": {"name": "linear response for U and V in r²SCAN, starting from the crystal as relaxed in r²SCAN", "program": "dft", "settings": {"element": "Cu"}, "run_in": "r²SCAN+U+V", "as_run": ["Linear response in the DFT code, in r²SCAN, gives this crystal no U. Cu has a full d shell, with every orbital at least 97% filled, and a full shell barely responds to a shift of its levels, so that a U from it would mean nothing."], "in_general": "U, the repulsion within a d shell, and V, that with the ligands' p shells, come from their occupations' response to shifted levels, self-consistently in r²SCAN, on the ground state's structure and magnetic order. A U belongs to its functional and orbitals, here the 2+ ions'. Gaps missed measured ones by 0.4 eV on average in chlorides, bromides and chalcogenides, and 1 in oxides. MnF₂'s is over 3 eV too narrow. The DFT code calculates the states, their responses and each U and V. Our own scripts take means, gaps and orbitals' shares from its outputs, and the middle of any V that it gives only as a range."}, "structure": {"cell": {"a": 5.308, "c": 10.526}, "sites": [["Cu", "2a", 0, 0, 0], ["Cu", "2c", 0, 0.5, 0.25], ["Zn", "2b", 0, 0, 0.5], ["Ge", "2d", 0, 0.5, 0.75], ["S", "8g", 0.2423, 0.2501, 0.8729]], "relaxed_in": "r²SCAN", "starting_structure": "a calculated one from the Materials Cloud three-dimensional crystals database, as copied in the data set Massive Atomic Diversity"}, "values": {"mean_U_by_linear_response_in_r²SCAN_in_eV": null, "mean_V_to_the_ligands_by_linear_response_in_r²SCAN_in_eV": null, "band_gap_by_r²SCAN+U+V_in_eV": null, "band_gap_by_r²SCAN+U_with_its_own_U_and_no_V_in_eV": null, "largest_moment_of_an_atom_by_r²SCAN+U+V_in_μB": null}, "notes_on_the_results": {"notes": ["Linear response in the DFT code, in r²SCAN, gives this crystal no U. Cu has a full d shell, with every orbital at least 97% filled, and a full shell barely responds to a shift of its levels, so that a U from it would mean nothing."]}, "run_times": {"this_calculation": ["r²SCAN+U+V ground state (8 atoms, 3×3×3 k-mesh): 3 s on 16 vCPUs (Intel Xeon)."]}}